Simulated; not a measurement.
{"formula": "Li2GeO3", "space_group": "Cmc2_1", "property": "the electronic and static permittivities, Born charges and optical vibrations at Γ", "method": {"name": "the dielectric response, starting from the crystal as relaxed in r²SCAN+rVV10", "program": "our DFT code", "run_in": "r²SCAN+rVV10", "as_run": ["Our DFT code calculated the response to a field by perturbation theory in r²SCAN, and the vibrations at Γ from displacements in r²SCAN+rVV10, for the relaxed crystal."], "by_quantity": ["birefringence: r²SCAN, of the electrons alone, at long wavelengths; in size", "electronic permittivity: r²SCAN", "refractive index: r²SCAN, of the electrons alone, at long wavelengths"], "in_general": "Perturbation theory gives the electronic permittivity and, except in most magnets, the Born charges. Where it can't take the ground state's functional, another stands in. Harmonic vibrations give the ions' part. Against measurements, r²SCAN's electronic permittivity was typically 5% off (HSE06's 2%), at worst 31% high or 66% low, and the top frequency 3%. Across 120 crystals, r²SCAN's static permittivity was typically 4% off below 20, and 21% above. Our DFT code gives the electrons' response and force constants. A repeat uses VASP. Our own scripts take slopes where runs give only forces or Berry phases, impose symmetry and sum rules, find the modes, and apply Gonze and Lee's formulas."}, "notes": ["Our DFT code calculated the response to a field by perturbation theory in r²SCAN, and the vibrations at Γ from displacements in r²SCAN+rVV10, for the relaxed crystal."], "structure": {"cell": {"a": 9.548, "b": 5.423, "c": 4.832}, "sites": [["Li", "8b", 0.1753, 0.1588, 0], ["Ge", "4a", 0, 0.3202, 0.4925], ["O", "4a", 0, 0.3641, 0.8649], ["O", "8b", 0.1537, 0.1806, 0.3976]], "relaxed_in": "r²SCAN+rVV10", "starting_structure": "a measured one from the Crystallography Open Database"}, "values": {"electronic_permittivity": "2.87 (in r²SCAN)", "static_permittivity": 6.3, "refractive_index": "1.694 (in r²SCAN)", "birefringence": "0.035 (in r²SCAN)", "lowest_optical_vibration_at_Γ_in_cm⁻¹": 155, "highest_vibration_at_Γ_without_the_longitudinal_shift_in_cm⁻¹": 813, "highest_vibration_at_Γ_with_the_longitudinal_shift_in_cm⁻¹": 908}, "notes_on_the_results": {"notes": ["Electronic permittivity ε∞, with the ions held: 2.83 along a, 2.83 along b and 2.95 along c, with a mean of 2.87. Well below the gap and above the vibrations, the mean gives a refractive index of 1.694, and the birefringence is 0.035.", "Born charges in e, as means over directions: Li +1.03, Ge +3.05 (principal values +2.78, +3.02 and +3.36), O1 −1.84 (principal values −2.74, −1.58 and −1.19), O2 −1.64 (principal values −2.01, −1.48 and −1.44). For a shift and a field along c they are +1.02, +3.35, −2.40 and −1.50.", "Static permittivity, with the ions free and the cell held: 5.62 along a, 5.93 along b and 7.42 along c, with a mean of 6.32. Of the 3.45 that the ions add to the mean, 0.54 comes from the vibration at 355 cm⁻¹ (kinetic energy 71% Li, 16% O and 13% Ge), 0.34 from that at 448 cm⁻¹ (76% Li and 24% O) and 0.32 from that at 380 cm⁻¹ (67% Li and 32% O). The lowest vibration that adds 0.1 or more is at 268 cm⁻¹ (40% O, 34% Ge and 26% Li), and adds 0.11. The polar vibrations' mean frequency, weighted by what each adds and taken over inverse squares, is 421 cm⁻¹.", "Optical vibrations at Γ, without the longitudinal shift, run from 155 to 813 cm⁻¹, and number 33. The lowest one's kinetic energy is 62% Ge and 32% O, and the highest one's 79% O and 21% Ge. With the field that a long polar wave brings, the highest frequency in any direction is 908 cm⁻¹, and that vibration's kinetic energy is 74% O and 19% Ge."]}, "run_times": {"this_calculation": ["Our DFT code, r²SCAN+rVV10 finite-difference Γ-point phonons with their ground state (12 atoms, 96 k-points): 26 min on 16 vCPUs (Intel Xeon).", "Our DFT code, r²SCAN DFPT permittivity and Born charges with their ground state (12 atoms, 96 k-points): 1.7 min on 16 vCPUs (Intel Xeon).", "Together these used 7.4 vCPU-hours."]}}